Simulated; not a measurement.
{"formula": "PdPtB", "space_group": "Pmn2_1", "property": "orbital make-up of the electronic states", "method": {"name": "r²SCAN, with Löwdin's projections of the states", "program": "our DFT code", "known_error": "In our tests on 61 crystals, our DFT code and VASP agreed within 0.05 eV on a centre and 1 point on a share nine times in ten, but another choice of orbitals often changes a share by 10 to 60% of itself, and typically moves a centre by 0.1 eV, or by 0.3 for an early metal's d and 0.7 for a metal's p."}, "notes": ["Our DFT code projects the states on free atoms' orbitals, made orthogonal by Löwdin's method, and our own script averages over energy, so counts and shares are approximate.", "A shell's centre is the mean energy of the middle 80% of its filled states, over all its element's atoms, and its marks are the means around their 10% and 90% points. Its count includes its share of the bonds, so a formally empty shell has one too.", "Energies are from the Fermi level, and states are counted down to −12 eV, or −17 for B 2p. A shell may have gaps between its marks, so its centre is a mean and needn't be a level. Weight in a distant band can pull a mark far out, and the centre too.", "Densities of states are of both spins, and are converged to about 5%, except beside narrow peaks and in dips. Those at the Fermi level are averaged over about 0.1 eV, so beside a steep edge they take in its tail.", "The rest of the states lies in shells that aren't named, such as most elements' outer s, or in no orbital, as between the atoms. Most metals' empty p shells aren't projected on, so their neighbours' counts and shares take in part of that weight.", "These states are calculated without spin–orbit coupling, which would split Pt 5d."], "structure": {"cell": {"a": 3.218, "b": 4.431, "c": 5.448}, "sites": [["Pd", "2a", 0, 0.0033, 0], ["Pt", "2a", 0, 0.495, 0.3231], ["B", "2a", 0, 0.7316, 0.6616]], "relaxed_in": "r²SCAN", "starting_structure": "a calculated one from the Open Quantum Materials Database"}, "values": {"filled_shells": {"Pd 4d": {"electrons_per_atom": 9.2, "centre_eV": -3.25, "lower_mark_eV": -5.8, "upper_mark_eV": -1.4}, "Pt 5d": {"electrons_per_atom": 8.9, "centre_eV": -3.74, "lower_mark_eV": -6.7, "upper_mark_eV": -1.4}, "B 2p": {"electrons_per_atom": 2.4, "centre_eV": -4.96, "lower_mark_eV": -7.0, "upper_mark_eV": -1.2}}, "states_at_the_fermi_level_per_eV_per_atom": 0.22, "mean_states_per_eV_per_atom_in_ranges_from_the_fermi_level": {"−1.5 to 0 eV": 0.57, "−0.3 to 0 eV": 0.27, "0 to 0.3 eV": 0.21, "0 to 1.5 eV": 0.19}, "shares_at_the_fermi_level_percent": {"B 2p": 28, "Pt 5d": 26, "Pd 4d": 23, "the rest": 24}, "states_at_the_fermi_level_per_eV_per_atom_of_its_element": {"Pd 4d": 0.15, "Pt 5d": 0.17, "B 2p": 0.19}}, "ground_state": {"method": "r²SCAN", "program": "our DFT code", "energy_above_hull_meV_per_atom": 9, "magnetic_order": "none"}, "notes_on_the_results": {"notes": ["Within 1.5 eV of the Fermi level the density of states, per eV and atom and averaged over about 0.1 eV, is highest (1.45) at −1.45 eV. Within 1.5 eV of the Fermi level it is lowest (0.10) at the upper end of that range.", "The remaining notes are on the crystal's structure and ground state.", "The crystal lies 9 meV per atom above another structure of this formula, one from Alexandria in space group Pmn2_1 too but with its atoms arranged differently."]}, "run_times": {"this_property": ["Our DFT code, r²SCAN single point with density of states (6 atoms, 616 k-points, 3,600-point k-mesh for the density of states): 30 s on 16 vCPUs (Intel Xeon)."]}}